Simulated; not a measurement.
{"property": "hyperfine couplings of a paramagnetic defect, as ESR and ENDOR would see them", "host": "α-Al₂O₃", "formula": "Al2O3", "defect": "Mo on a site of Al", "symbol": "Mo_Al", "charge": -1, "spin_S": "1", "method": "Every coupling is calculated by DFT, and not measured, in the plane-wave PAW program VASP 6.6.1 (a patched build), with the tensors as in Szász, Hornos, Marsman and Gali (Phys. Rev. B 88, 075202). Each is under its method's name: the screened hybrid HSE06; DD-PBE0, an unscreened hybrid with a share of 1/ε∞ = 0.322 of exact exchange (with ε∞ from r²SCAN in our DFT code); the meta-GGA r²SCAN; or the GGA PBEsol. With less exact exchange a trapped carrier tends to spread further. The cell has 190 sites, on r²SCAN's lattice from our DFT code, with the Γ point alone, a cutoff of 400 eV and the PAW files Al_GW, Mo_sv_GW and O. The starting structure and the spin came from an earlier search over sites, shapes and spins, in r²SCAN and HSE06 in our DFT code. HSE06 relaxed it at that spin, aiming at forces under 0.05 eV/Å. Each method was then made self-consistent at that one structure and spin, from HSE06's orbitals. The contact term includes VASP's perturbative term for the core's polarisation at Mo and O, which VASP finds with a GGA's potential in every method. It leaves out the frozen core's polarisation at Al. No zero-field splitting is given, since this method can't give one for spins on heavier atoms or on separate anions. The calculation is scalar-relativistic, with no spin–orbit coupling, and so has no g shift and no orbital term. It has no vibrations either. Nuclear spins, moments and abundances are from EasySpin's table, after Stone (IAEA INDC(NDS)-0658 and 0650).", "lab_check": "For transition-metal guests' own nuclei, the method missed its check against 28 measured couplings: HSE06's median error in a coupling's size was 39%, with 8 within 30%. DD-PBE0's was 39%, r²SCAN's 51% and PBEsol's 48%. Even the 16 d³ and d⁵ ions of V to Fe, which have little orbital moment, were all too small in size in HSE06, by 30 to 57%. The 5 d⁷ and d⁸ ions of Co, Ni and Cu, whose orbital term is left out, were all too large, by 15 to 216%. For nuclei other than transition-metal guests' own, the method passed its check against 73 measured couplings of 45 centres: HSE06's median error in a coupling's size was 7%, with 65 within 30%. DD-PBE0's was 7%, r²SCAN's 10% and PBEsol's 19%. HSE06's median error in 16 measured quadrupole couplings' sizes was 8%, and 58 of 71 centres had the point group of their source's model. Signs weren't checked, and many of the measured values were read from abstracts or from others' tables. Another 8 measured centres have no finished calculation.", "known_error": "In tests in HSE06 on a few centres, the largest coupling of the atom with the most spin changed by up to 7% in a cell twice as large (5 centres, in SiC, AlN, Si₃N₄ and HfO₂), by up to 3% with a higher cutoff and finer grids (9 centres), and by under 1% when relaxed further (10). In the first two of those tests, weaker couplings changed by up to 11% and 6%. All of those were at the Γ point. For five more centres in smaller cells of InGaZnO₄, In₂O₃ and ZnO, three of them at a mean-value point, the higher cutoff and finer grids changed none by over 4%. In narrower gaps the spin reaches further, and the errors are larger: for Se⁺ in Si, in PBEsol, 512 sites on a mesh changed the nearest Si's coupling by about 20%, and a weaker one by over a factor of two. Each PAW file was tested on a few small radicals or free ions, against all-electron X2C in PySCF in the same functional, with the coupling's operator by our own code. Each isotope below has VASP's error in a for the worst test with s-like spin, and for the worst with pure p or d spin, whose a comes from polarisation alone, where there was such a test. Those errors are percentages of the all-electron HSE06 value, and a positive one lies on the side away from zero. With p or d spin, much of r²SCAN's and PBEsol's difference from HSE06 in a is this error in the core's treatment, so b and the atoms' spins compare the functionals more fairly. The field gradients weren't tested in that way. Quadrupole couplings of B, Zn, Ga, Ge and In may be somewhat off. Searching 47 defects again, with three times the random moves, found a state that was over 0.1 eV lower at 5 of their 154 stable charges (3%), all in oxides.", "definitions": "Couplings are for H = S·A·I, with the state's whole spin S, and include the sign of the isotope's magnetic moment. The isotropic part a is the contact term. The axial part b is half of the dipolar principal value of largest size, so an axial tensor has a + 2b along its axis and a − b across it. At g = 2, 28.0 MHz splits a line by 1 mT. Vzz is the electric field gradient's principal value of largest size, and η is |Vxx − Vyy|/|Vzz|. In the methods other than HSE06, b and Vzz are from the principal values whose axes lie nearest to HSE06's. An atom's spin is the net spin, in electrons, of all the space that is nearer to it than to any other atom, so a vacancy's is shared among its neighbours. The parts by angular momentum are those within its PAW sphere, which misses much of a diffuse orbital and can take in some of a neighbour's. Places are in Å from the defect's middle. They and the axes are in the Cartesian frame of the primitive cell below. A small v is a vacancy.", "notes": ["Spin lies in the d shell of Mo. Except in high-spin d⁵ and octahedral d³, the missing orbital term can change its couplings by up to a factor of three, or even their sign.", "The quadrupole coupling of Al may be somewhat too small, through its PAW file."], "structure_in_HSE06": {"in_words": "One Mo lies on a 6-fold site of Al, with 6 O at 2.10 to 2.12 Å and 1 Al at 2.53 Å.", "atoms_as_element_x_y_z_spin": ["Mo 0.00 0.00 0.00 1.59", "O -1.04 -1.54 0.98 0.06", "O 1.85 -0.14 0.98 0.06", "O -0.81 1.67 0.98 0.06", "O 0.77 1.43 -1.36 0.05", "O -1.62 -0.04 -1.36 0.05", "O 0.85 -1.38 -1.36 0.05", "Al 0.00 0.00 -2.53 -0.01"]}, "spin_on_all_atoms_by_element": {"HSE06": {"Al": 0.04, "Mo": 1.59, "O": 0.36}, "DD-PBE0": {"Al": 0.04, "Mo": 1.6, "O": 0.36}, "r²SCAN": {"Al": 0.04, "Mo": 1.59, "O": 0.37}, "PBEsol": {"Al": 0.06, "Mo": 1.53, "O": 0.41}}, "isotopes": {"⁹⁵Mo": {"I": "5/2", "γ/2π_MHz/T": -2.788, "Q_barn": -0.022, "natural_abundance_percent": 15.92, "tests_on_radicals": {"with pure d spin": {"all_electron_a_in_HSE06_MHz": 182, "VASP's_error_percent": {"HSE06": -7, "r²SCAN": -14, "PBEsol": -7}}}}, "²⁷Al": {"I": "5/2", "γ/2π_MHz/T": 11.103, "Q_barn": 0.1466, "natural_abundance_percent": 100.0, "tests_on_radicals": {"with s-like spin": {"all_electron_a_in_HSE06_MHz": 640, "VASP's_error_percent": {"HSE06": -1, "r²SCAN": -5, "PBEsol": 0}}, "with pure p spin": {"all_electron_a_in_HSE06_MHz": -118, "VASP's_error_percent": {"HSE06": 4, "r²SCAN": 11, "PBEsol": -4}}, "VASP's_error_in_b_in_HSE06_percent": 0}}, "¹⁷O": {"I": "5/2", "γ/2π_MHz/T": -5.774, "Q_barn": -0.0256, "natural_abundance_percent": 0.038, "tests_on_radicals": {"with s-like spin": {"all_electron_a_in_HSE06_MHz": -275, "VASP's_error_percent": {"HSE06": 3, "r²SCAN": 15, "PBEsol": 6}}, "with pure p spin": {"all_electron_a_in_HSE06_MHz": -58.8, "VASP's_error_percent": {"HSE06": 5, "r²SCAN": 69, "PBEsol": 19}}, "VASP's_error_in_b_in_HSE06_percent": 2}}}, "about_the_shells": "No symmetry was imposed on the runs. The approximate point group has those of the crystal's operations that keep the nearby atoms within 0.07 Å (0.2 Å in a flexible network, if its bonds match), and the main spins and their couplings within 15%, in HSE06 or on a mesh if one was run. Spins and tensors are averaged over it, since the supercell and its k-point often have less symmetry than the defect. Where they split like nuclei by more than that, the group found is too low. A shell is the nuclei of one element that lie about as far from the defect's middle and whose principal values match within about 5% of the largest, by symmetry or by chance. Its values are their mean, and its place, neighbours and axis are those of one of them. Only the defect's own atoms, those with the most spin and the most strongly coupled are given, and none that lies nearly as close to the defect's image in the next cell. The values are for one frozen structure, whose spin can be gathered on fewer atoms than ESR finds. A real centre that hops or tunnels between like distortions shows their average, and one on another of the host's sites may differ.", "approximate_point_group": "C3", "shells": [{"nucleus": "⁹⁵Mo", "count": 1, "role": "the defect's own and the one with the most spin in HSE06", "place_Å": "0.00 0.00 0.00", "neighbours": "6 O at 2.10 to 2.12 Å", "spin_on_each_atom": {"HSE06": 1.594, "DD-PBE0": 1.604, "r²SCAN": 1.59, "PBEsol": 1.532}, "spin_in_its_sphere_in_HSE06": {"s": 0.005, "p": -0.002, "d": 1.408, "f": 0.001}, "isotropic_a_MHz": {"HSE06": 98.6, "DD-PBE0": 109, "r²SCAN": 104, "PBEsol": 69.5}, "core's_part_of_a_in_HSE06_MHz": 15.4, "axial_b_MHz": {"HSE06": 14.8, "DD-PBE0": 14.6, "r²SCAN": 13.8, "PBEsol": 15.2}, "principal_values_in_HSE06_MHz": [128, 83.8, 83.8], "axis_of_b_in_HSE06": "0.00 0.00 1.00", "quadrupole_coupling_eQVzz/h_MHz": {"HSE06": 6.57, "DD-PBE0": 6.49, "r²SCAN": 6.78, "PBEsol": 6.74}, "η_in_HSE06": 0.0}, {"nucleus": "²⁷Al", "count": 1, "place_Å": "0.00 0.00 -2.53", "from_the_nearest_atom_with_the_most_spin_Å": 2.53, "neighbours": "6 O at 1.88 to 2.00 Å", "spin_on_each_atom": {"HSE06": -0.006, "DD-PBE0": -0.006, "r²SCAN": -0.01, "PBEsol": -0.006}, "spin_in_its_sphere_in_HSE06": {"s": -0.002, "p": -0.002, "d": -0.001}, "isotropic_a_MHz": {"HSE06": -10.4, "DD-PBE0": -9.68, "r²SCAN": -14.6, "PBEsol": -13.0}, "axial_b_MHz": {"HSE06": 0.37, "DD-PBE0": 0.4, "r²SCAN": 0.13, "PBEsol": 0.32}, "principal_values_in_HSE06_MHz": [-10.8, -10.8, -9.66], "axis_of_b_in_HSE06": "0.00 0.00 1.00", "quadrupole_coupling_eQVzz/h_MHz": {"HSE06": -0.56, "DD-PBE0": -0.38, "r²SCAN": -1.1, "PBEsol": -1.24}}, {"nucleus": "²⁷Al", "count": 3, "place_Å": "-2.41 1.39 -2.11", "from_the_nearest_atom_with_the_most_spin_Å": 3.49, "neighbours": "6 O at 1.80 to 1.99 Å", "spin_on_each_atom": {"HSE06": 0.003, "DD-PBE0": 0.003, "r²SCAN": 0.003, "PBEsol": 0.004}, "spin_in_its_sphere_in_HSE06": {"s": 0.002, "p": 0.002, "d": 0.001}, "isotropic_a_MHz": {"HSE06": 8.57, "DD-PBE0": 8.08, "r²SCAN": 9.11, "PBEsol": 11.0}, "axial_b_MHz": {"HSE06": 0.74, "DD-PBE0": 0.73, "r²SCAN": 0.75, "PBEsol": 0.77}, "principal_values_in_HSE06_MHz": [10.0, 7.89, 7.77], "axis_of_b_in_HSE06": "0.59 -0.56 0.58", "quadrupole_coupling_eQVzz/h_MHz": {"HSE06": -4.62, "DD-PBE0": -4.68, "r²SCAN": -4.44, "PBEsol": -4.4}, "η_in_HSE06": 0.58}, {"nucleus": "²⁷Al", "count": 3, "place_Å": "-2.40 1.38 1.77", "from_the_nearest_atom_with_the_most_spin_Å": 3.29, "neighbours": "6 O at 1.80 to 2.00 Å", "spin_on_each_atom": {"HSE06": 0.004, "DD-PBE0": 0.004, "r²SCAN": 0.004, "PBEsol": 0.005}, "spin_in_its_sphere_in_HSE06": {"s": 0.001, "p": 0.001, "d": 0.001}, "isotropic_a_MHz": {"HSE06": 6.55, "DD-PBE0": 6.18, "r²SCAN": 7.12, "PBEsol": 8.57}, "axial_b_MHz": {"HSE06": 0.62, "DD-PBE0": 0.62, "r²SCAN": 0.63, "PBEsol": 0.64}, "principal_values_in_HSE06_MHz": [7.8, 6.13, 5.72], "axis_of_b_in_HSE06": "0.82 -0.14 -0.56", "quadrupole_coupling_eQVzz/h_MHz": {"HSE06": -4.55, "DD-PBE0": -4.61, "r²SCAN": -4.37, "PBEsol": -4.35}, "η_in_HSE06": 0.64}, {"nucleus": "²⁷Al", "count": 3, "place_Å": "-0.02 2.77 2.26", "from_the_nearest_atom_with_the_most_spin_Å": 3.57, "neighbours": "6 O at 1.85 to 2.00 Å", "spin_on_each_atom": {"HSE06": 0.003, "DD-PBE0": 0.003, "r²SCAN": 0.003, "PBEsol": 0.004}, "spin_in_its_sphere_in_HSE06": {"s": 0.001, "p": 0.001, "d": 0.001}, "isotropic_a_MHz": {"HSE06": 6.12, "DD-PBE0": 5.72, "r²SCAN": 6.78, "PBEsol": 8.28}, "axial_b_MHz": {"HSE06": 0.67, "DD-PBE0": 0.66, "r²SCAN": 0.69, "PBEsol": 0.7}, "principal_values_in_HSE06_MHz": [7.46, 5.48, 5.42], "axis_of_b_in_HSE06": "0.12 0.72 0.68", "quadrupole_coupling_eQVzz/h_MHz": {"HSE06": -5.75, "DD-PBE0": -5.8, "r²SCAN": -5.53, "PBEsol": -5.52}, "η_in_HSE06": 0.34}, {"nucleus": "¹⁷O", "count": 3, "place_Å": "-1.62 -0.04 -1.36", "from_the_nearest_atom_with_the_most_spin_Å": 2.12, "neighbours": "3 Al at 1.80 to 2.00 Å and 1 Mo at 2.12 Å", "spin_on_each_atom": {"HSE06": 0.047, "DD-PBE0": 0.046, "r²SCAN": 0.048, "PBEsol": 0.053}, "spin_in_its_sphere_in_HSE06": {"p": 0.01}, "isotropic_a_MHz": {"HSE06": 1.27, "DD-PBE0": 1.2, "r²SCAN": -0.43, "PBEsol": 1.61}, "core's_part_of_a_in_HSE06_MHz": 1.0, "axial_b_MHz": {"HSE06": -1.71, "DD-PBE0": -1.68, "r²SCAN": -1.68, "PBEsol": -1.82}, "principal_values_in_HSE06_MHz": [4.11, -2.15, 1.86], "axis_of_b_in_HSE06": "-0.19 0.98 -0.04", "quadrupole_coupling_eQVzz/h_MHz": {"HSE06": 2.44, "DD-PBE0": 2.45, "r²SCAN": 2.28, "PBEsol": 2.27}, "η_in_HSE06": 0.61}, {"nucleus": "¹⁷O", "count": 3, "place_Å": "-0.81 1.67 0.98", "from_the_nearest_atom_with_the_most_spin_Å": 2.1, "neighbours": "3 Al at 1.80 to 1.93 Å and 1 Mo at 2.10 Å", "spin_on_each_atom": {"HSE06": 0.065, "DD-PBE0": 0.064, "r²SCAN": 0.067, "PBEsol": 0.071}, "spin_in_its_sphere_in_HSE06": {"p": 0.015}, "isotropic_a_MHz": {"HSE06": 0.09, "DD-PBE0": 0.01, "r²SCAN": -3.68, "PBEsol": 0.6}, "core's_part_of_a_in_HSE06_MHz": 1.49, "axial_b_MHz": {"HSE06": 1.69, "DD-PBE0": 1.64, "r²SCAN": 1.67, "PBEsol": 1.81}, "principal_values_in_HSE06_MHz": [3.48, -2.77, -0.43], "axis_of_b_in_HSE06": "-0.33 0.94 0.08", "quadrupole_coupling_eQVzz/h_MHz": {"HSE06": 2.46, "DD-PBE0": 2.46, "r²SCAN": 2.39, "PBEsol": 2.32}, "η_in_HSE06": 0.47}, {"nucleus": "¹⁷O", "count": 3, "place_Å": "-0.93 1.37 -3.42", "from_the_nearest_atom_with_the_most_spin_Å": 3.8, "neighbours": "4 Al at 1.85 to 1.98 Å", "spin_on_each_atom": {"HSE06": 0.001, "DD-PBE0": 0.001, "r²SCAN": 0.001, "PBEsol": 0.001}, "isotropic_a_MHz": {"HSE06": -0.96, "DD-PBE0": -0.89, "r²SCAN": -1.16, "PBEsol": -1.42}, "core's_part_of_a_in_HSE06_MHz": 0.02, "axial_b_MHz": {"HSE06": -0.22, "DD-PBE0": -0.22, "r²SCAN": -0.22, "PBEsol": -0.23}, "principal_values_in_HSE06_MHz": [-1.41, -0.75, -0.73], "axis_of_b_in_HSE06": "0.19 -0.29 0.94", "quadrupole_coupling_eQVzz/h_MHz": {"HSE06": 2.38, "DD-PBE0": 2.38, "r²SCAN": 2.26, "PBEsol": 2.22}, "η_in_HSE06": 0.4}], "agreement_between_methods": {"about": "Each is against HSE06. The overlap is 1 − Σ|s − s′|/Σ(|s| + |s′|) over all atoms, and is 1 where their spins are the same. The counts and the mean are over the shells above that have a principal value of 5 MHz or more in HSE06, and the mean is of the changes' sizes, in the principal value whose axis lies nearest to that of HSE06's largest.", "DD-PBE0": {"overlap_of_the_atoms'_spins": 0.99, "shells_with_the_same_sign_of_a": "5 of 5", "same_strongest_shell": true, "mean_change_in_the_largest_principal_value_percent": 6}, "r²SCAN": {"overlap_of_the_atoms'_spins": 0.99, "shells_with_the_same_sign_of_a": "5 of 5", "same_strongest_shell": true, "mean_change_in_the_largest_principal_value_percent": 12}, "PBEsol": {"overlap_of_the_atoms'_spins": 0.97, "shells_with_the_same_sign_of_a": "5 of 5", "same_strongest_shell": true, "mean_change_in_the_largest_principal_value_percent": 25}}, "host_crystal": {"space_group": "R-3c", "primitive_cell_Å": ["-4.7596 0.0000 0.0000", "2.3798 -4.1219 0.0000", "-2.3798 1.3740 4.3321"], "supercell_matrix": [[-2, -3, -1], [0, 2, -1], [3, 0, -1]], "nearest_image_Å": 12.7}, "run_times": ["a rough start in PBEsol or PBEsol+U, an HSE06 relaxation, and the couplings in HSE06 and then in the three other methods, in VASP (190 atoms): 5,131 s on 16 vCPUs (Intel Xeon)."]}